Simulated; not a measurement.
{"material": "amorphous Al₈₀Si₂₀ oxynitride with 50% N", "nominal_atomic_percent": {"Al": 35.09, "N": 28.07, "O": 28.07, "Si": 8.77}, "how_its_cells_were_made": "The learned potential PET-MAD-S 1.6 cooled 6 melts of about 99 atoms (starting temperature 3900 to 4400 K) at 85 to 96 K/ps, with its pressure corrected to DFT's, to 45% of their starting temperature, and then to 300 K in a few ps. VASP, in r²SCAN+rVV10 without spin, then relaxed each glass's atoms and volume at 0 K. Springs kept the hot anions from pairing. So fast a quench leaves more disorder than a real glass has, and the composition may really crystallise or unmix.", "cell": "Number 1 of 6. One cell's values scatter about the glass's.", "atoms_in_the_cell": {"Al": 34, "N": 28, "O": 27, "Si": 9}, "structure": {"method": "A learned potential's quench, last relaxed in r²SCAN+rVV10 by our DFT code.", "cubic_cell_side_angstrom": 10.258, "positions_angstrom": {"Al": [[0.89, 5.85, 4.71], [3.29, 9.93, 9.8], [6.76, 4.58, 4.95], [6.29, 7.57, 5.95], [0.09, 3.15, 10.24], [5.67, 10.24, 8.77], [9.24, 3.16, 5.23], [1.16, 4.02, 7.24], [9.77, 0.54, 3.4], [8.04, 1.54, 10.24], [9.58, 1.43, 7.91], [10.09, 5.7, 1.82], [2.95, 7.94, 6.01], [2.93, 0.57, 6.75], [6.96, 6.6, 2.65], [7.41, 3.68, 7.91], [5.31, 0.2, 5.7], [9.3, 7.94, 4.38], [3.93, 2.07, 3.9], [3.49, 6.72, 3.04], [9.67, 5.78, 9.19], [7.87, 0.26, 6.09], [1.89, 6.17, 0.31], [8.77, 5.83, 6.84], [3.84, 5.51, 6.08], [5.48, 2.77, 10.11], [7.78, 3.86, 1.88], [1.19, 3.35, 3.75], [6.98, 9.34, 3.31], [6.67, 5.54, 9.95], [4.55, 3.06, 6.7], [6.21, 8.42, 0.34], [4.56, 5.02, 1.17], [2.83, 2.27, 1.19]], "N": [[9.79, 7.62, 8.96], [6.52, 9.17, 5.07], [3.11, 4.27, 7.4], [9.64, 9.67, 4.89], [8.86, 2.8, 0.95], [3.66, 0.67, 1.0], [2.7, 2.84, 2.93], [4.0, 1.68, 5.69], [2.79, 6.41, 4.84], [1.53, 9.54, 9.64], [9.13, 9.82, 7.42], [4.71, 8.68, 9.46], [0.46, 4.96, 0.21], [0.45, 9.9, 2.04], [5.41, 1.54, 2.94], [5.52, 3.38, 8.27], [7.5, 3.42, 3.67], [4.81, 5.82, 9.47], [6.19, 1.08, 0.07], [2.42, 7.02, 9.03], [5.9, 9.27, 1.89], [6.23, 4.15, 0.88], [7.98, 5.24, 8.77], [0.77, 4.01, 5.45], [4.51, 7.09, 6.93], [1.37, 8.44, 6.89], [7.99, 4.26, 6.24], [3.72, 3.53, 0.06]], "O": [[0.41, 2.82, 8.43], [7.3, 9.0, 9.28], [0.6, 7.59, 3.66], [6.86, 6.89, 0.8], [8.07, 7.97, 3.11], [7.73, 7.45, 7.12], [2.81, 8.28, 2.56], [3.69, 9.5, 5.78], [2.99, 5.75, 1.6], [9.0, 1.73, 6.22], [1.22, 1.83, 0.54], [6.66, 1.47, 5.25], [0.74, 7.22, 1.27], [9.48, 0.56, 9.86], [8.04, 2.16, 8.56], [7.94, 0.65, 3.13], [6.3, 0.21, 7.22], [10.1, 2.21, 3.8], [5.15, 6.12, 2.62], [5.06, 4.31, 5.5], [6.69, 6.33, 4.67], [0.12, 5.39, 7.62], [9.56, 6.52, 5.37], [8.4, 5.52, 2.23], [3.82, 0.59, 8.31], [0.69, 4.98, 3.13], [1.18, 0.77, 6.69]], "Si": [[0.6, 0.25, 0.43], [0.27, 9.67, 6.36], [4.13, 7.22, 8.7], [8.5, 8.48, 8.29], [1.22, 8.39, 2.36], [6.9, 1.86, 3.69], [5.24, 0.51, 1.54], [4.1, 4.33, 8.84], [1.16, 8.17, 8.62]]}}, "density": {"method": "The volume that VASP's r²SCAN+rVV10 gave after the learned potential's quench.", "known_error": "It was 4% from the measured density (root mean square) in 45 oxide glasses and dense films.", "g_per_cm3": 3.07}, "thermal_conductivity": {"method": "Calculated by the harmonic theory of Allen and Feldman, in r²SCAN+rVV10 without spin, by our plane-wave PAW DFT code. That relaxed the cell's atoms again at its volume, to 0.003 eV/Å, and found its force constants by perturbation theory, at 500 eV and Γ. They were interpolated to 4×4×4 wavevectors, with the long-ranged forces of the Born charges. A mode's diffusivity sums its couplings to the others by the heat flux, and we gave that sum's delta function a Gaussian's standard deviation of 1.7 meV, which is four spacings of the lower half of the modes. The modes have Bose–Einstein statistics, and the structure is frozen at every temperature. Anharmonicity, the long free paths of sound waves, any electrons' heat and a film's interfaces are left out.", "known_error": "It usually reads low, and it failed its check on films. For about 55 bulk oxide glasses at room temperature, it gave a median 0.8 of the measured value, and 0.65 to 1.1 for eight in ten. About a quarter of those were measured as diffusivities, which we multiplied by our own heat capacities. For 19 oxide and nitride films the median was 0.8 too, but that range was 0.5 to 1.6, and it predicted the changes between one laboratory's films no better than assuming none. In–Zn and In–Ga–Zn oxides read 0.45 to 0.75, and no oxide of Hf or Zr could be checked. Other temperatures are nearly unchecked, and the cold values can be much lower still, as Si₃N₄'s was at 100 K.", "cautions": ["Some of these results are doubtful; see the notes after them."], "at_300_k_w_per_m_k": 1.53, "along_x_y_and_z_at_300_k_w_per_m_k": [1.58, 1.53, 1.48], "by_temperature_w_per_m_k": {"100 K": 0.572, "150 K": 0.922, "200 K": 1.19, "250 K": 1.39, "300 K": 1.53, "400 K": 1.72, "500 K": 1.82, "600 K": 1.89}, "notes_on_the_results": {"cautions": ["In this cell, the Bragg reflections are near or over our limit for a glass, so there may be some crystalline order.", "In this cell, halving or doubling the Gaussian changes the value at 100 K by 16%."]}}, "dielectric_response": {"method": "Perturbation theory in r²SCAN+rVV10 by our DFT code, on a shifted 2×2×2 mesh, with the ions' part from the harmonic modes at Γ. One soft mode can dominate that part in a cell.", "known_error": "These weren't themselves checked against measurements. In 356 oxide cells both constants were a median 2% above those of a method in VASP, whose static constant erred by about 25% against measured oxides. That one was 1.6 to 1.8 times too high for five of nine films with much La or Zr, and only 0.4 to 0.6 of the four highest measured constants, those of Nb₂O₅, SrTa₂O₆, LaLuO₃ and a bismuth borate.", "electronic_dielectric_constant": 3.5, "static_dielectric_constant": 8.25, "mean_born_charges_e": {"Al": 2.7, "N": -2.33, "O": -2.01, "Si": 3.08}}, "run_times": ["r²SCAN+rVV10 relaxation, perturbation theory with a field and Allen–Feldman sums in our DFT code (98 atoms): 332 s on 16 vCPUs (AMD EPYC)."]}